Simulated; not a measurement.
{"formula": "RbCoVF6", "space_group": "C2/c", "property": "relaxed structure and formation energy", "method": {"name": "r²SCAN+U (U = 2.3 eV on Co and 1 eV on V)", "program": "dft", "known_error": "On oxides and halides with a U in our tests, it missed measured formation enthalpies by 0.03 eV per atom and volumes by 1% on average. Its competing phases and elements may have used any of our builds. Put on one zero, their energies agreed within 0.13 meV per atom in nine of ten, but about one magnetic run in fifty ended in another state."}, "notes": ["A learned potential took the relaxation's first steps, and DFT finished it. No distortion of lower symmetry was looked for, except any that an order of spins or orbitals brings, so the crystal may be unstable against one.", "The hull is built from a list of measured and predicted phases of these elements, in the same method. Most of those were relaxed by a learned potential and then loosely by DFT, which in a few left the potential's cell as it was.", "The energies of the metals with a U, and of O₂, F₂ and Cl₂, each have a shift that is fitted to measured formation enthalpies.", "In our tests on fluorides of Cr and Co, the method favoured the metal's higher valence by about 0.2 eV per metal atom, which bears on the energy above the hull.", "A label such as F1 counts that element's sites, in the structure's order.", "The formation energy is relative to bcc Rb, Co's fitted energy, V's fitted energy and F₂'s fitted energy.", "In our tests on five chlorides and bromides, the gap in r²SCAN with a U was up to 1.5 eV too narrow. We have tested no fluoride, whose gap may be several eV too narrow.", "r²SCAN+U can choose the wrong magnetic order, or give one to a crystal that really has none.", "With a U, an order of the d orbitals can distort a crystal far more than it really does."], "caution": "Some of these results are doubtful; see the notes after them.", "structure": {"cell": {"a": 10.358, "b": 10.367, "c": 7.229, "beta": 133.98}, "sites": [["Rb", "4e", 0, 0.3631, 0.25], ["Co", "4a", 0, 0, 0], ["V", "4c", 0.25, 0.25, 0], ["F", "4e", 0, 0.0805, 0.25], ["F", "4e", 0, 0.6845, 0.25], ["F", "8f", 0.2021, 0.1287, 0.1453], ["F", "8f", 0.2039, 0.1244, 0.7668]], "relaxed_in": "r²SCAN+U (U = 2.3 eV on Co and 1 eV on V)", "before_relaxation": {"source": "a guess, made by putting other elements into a known structure and scaling its cell", "space_group": "Imma", "cell": {"a": 6.953, "b": 7.185, "c": 9.907}, "sites": [["Rb", "4e", 0, 0.25, 0.6224], ["Co", "4c", 0.25, 0.25, 0.25], ["V", "4a", 0, 0, 0], ["F", "4e", 0, 0.25, 0.3202], ["F", "4e", 0, 0.25, 0.9338], ["F", "16j", 0.1897, 0.0503, 0.1238]]}}, "values": {"formation_energy_eV_per_atom": -2.921, "energy_above_hull_meV_per_atom": 15, "band_gap_eV": 1.62, "gap_is_direct": false, "least_direct_gap_eV": 1.64, "density_g_per_cm3": 3.68, "volume_Å3_per_atom": 15.52, "magnetic_order": "ferrimagnetic", "kind_of_order_is_decided_in_this_method": true, "net_moment_μB_per_formula_unit": 1.0, "dimensions_of_bonding": 3, "is_polar": false, "nearest_neighbours_Å": {"V–F": 1.91, "Co–F": 1.99, "Rb–F": 2.93}, "neighbours": {"Rb": "6 F at 2.93 to 3.33 Å [6 more F at 3.61 to 3.69 Å]", "Co": "6 F (2 at 1.99 and 4 at 2.05 Å) [CoF₆ octahedron, angles 85 to 95°]", "V": "6 F (4 at 1.91 and 2 at 1.98 Å) [VF₆ octahedron, angles 87 to 93°]", "F1": "2 Co at 1.99 Å (130° apart) and 1 Rb at 2.93 Å", "F2": "2 V at 1.98 Å (140° apart) and 1 Rb at 3.33 Å", "F3 and F4": "1 V at 1.91 Å, 1 Co at 2.05 Å (V–F–Co 135 to 136°) and 1 Rb at 3.15 to 3.16 Å"}, "shortest_distances_of_other_pairs_Å": {"Co–Co": 3.61, "Co–V": 3.66, "V–V": 3.73}, "lowest_mixture_of_other_formulas": [{"formula": "RbVF4", "space_group": "Pbcm", "share_of_atoms": 0.667, "formation_energy_eV_per_atom": -3.214, "structure_is_by_analogy": true}, {"formula": "CoF2", "space_group": "P4_2/mnm", "share_of_atoms": 0.333, "formation_energy_eV_per_atom": -2.363, "structure_is_from": "the Materials Project"}], "energy_above_that_mixture_meV_per_atom": 9}, "notes_on_the_results": {"notes": ["The crystal's structure is within 0.1 Å of space group Imma.", "The crystal's relaxation began in space group Imma with 18 atoms in the primitive cell, and didn't keep that symmetry.", "Through its 6 F, Co shares corners with 2 Co (Co–F–Co 130°) and 4 V. Through its 6 F, V shares corners with 4 Co and 2 V (V–F–V 140°). That count leaves out Rb.", "The crystal lies 15 meV per atom above another structure of this formula, one built by analogy with a form of RbCuVF₆, in space group Pnma. That structure has a formation energy of −2.936 eV per atom and 14.7 Å³ per atom, and is listed with 36 atoms in its primitive cell. On its own mesh of k-points, that structure's gap is 1.7 eV in r²SCAN+U (a full calculation may find another magnetic order, and a gap that differs by about 1 eV).", "Occupations of the d shells' natural orbitals, out of 1 for each spin, with U = 2.3 eV on Co and 1 eV on V: Co, majority 1.00 × 3, 0.99 × 2 and minority 1.00, 0.99, 0.10, 0.08, 0.03; V, majority 0.99 × 2, 0.22, 0.18, 0.12 and minority 0.19, 0.16, 0.10, 0.07 × 2.", "The electrons with a U may settle in several states, and this is the lowest that a search found in this cell. The orbitals with a U have less symmetry than the starting structure, and the atoms were free to follow.", "The band gap is indirect, from the zone-boundary point k = (0, 1, 0) to Γ. Both edges of the gap belong to the minority spin. The least direct gap within one spin lies at the zone-boundary point k = (0, 1, 0). Here k is in the reciprocal axes of the conventional cell."]}, "run_times": {"relaxation_and_ground_state": ["The learned potential PET-OMat, first guess at the structure, which DFT may not use (18 atoms): 8 s on 4 vCPUs (AMD EPYC).", "r²SCAN+U single point, 17 runs (18 atoms): from 14 s (3×3×3 k-mesh, light settings) to 68 s (45 k-points, spin-polarised) on 4 vCPUs (Intel Xeon), summing to 9.7 min.", "r²SCAN+U single point, 9 runs (36 atoms, spin-polarised): from 8 s (12 k-points, light settings) to 76 s (72 k-points) on 16 vCPUs, summing to 3.9 min.", "r²SCAN+U search for the lowest filling of the orbitals, 3 runs (18 atoms, 2×2×2 k-mesh, spin-polarised, light settings): 31 s to 11 min each on 4 vCPUs (Intel Xeon), summing to 15 min.", "r²SCAN+U relaxation, 6 runs (18 atoms, spin-polarised): from 10 s (36 k-points, 3 steps) to 48 s (144 k-points, 2 steps) on 16 vCPUs, summing to 2.4 min.", "r²SCAN+U single point with band energies, 2 runs (18 atoms, 144 k-points, spin-polarised): 10 s (bands at 19 k-points) and 15 s (bands at 76 k-points) on 16 vCPUs (AMD EPYC).", "Together these used 3.5 vCPU-hours."]}}